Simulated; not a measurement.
{"formula": "Mo2Si", "space_group": "I4/mcm", "property": "electric field gradients and quadrupole couplings", "method": {"name": "r²SCAN", "program": "dft", "known_error": "In our tests on 74 crystals, 83 quadrupole couplings of various elements lay typically 10% from the measured ones, and within 25% four times in five, though small ones can be far off."}, "notes": ["The gradients are for atoms at rest. Vzz is the tensor's principal value of largest size. A coupling is the size of eQVzz/h, for the isotope's tabulated quadrupole moment Q (Stone, IAEA, INDC(NDS)-0833, 2021)."], "caution": "Some of these results are doubtful; see the notes after them.", "structure": {"cell": {"a": 5.93, "c": 4.922}, "sites": [["Mo", "8h", 0.1578, 0.6578, 0], ["Si", "4a", 0, 0, 0.25]], "relaxed_in": "r²SCAN", "starting_structure": "a calculated one from the Alexandria database"}, "values": {"sites": {"Mo": {"Vzz_1e21_V_per_m2": 4.3, "asymmetry": 0.92, "Vzz_axis": "at right angles to c", "isotope": "95Mo", "quadrupole_coupling_size_MHz": 2.29, "highest_NQR_line_MHz": 0.613}, "Si": {"Vzz_1e21_V_per_m2": 3.52, "asymmetry": 0.0}}}, "ground_state": {"method": "r²SCAN", "program": "dft", "energy_above_hull_meV_per_atom": 61, "magnetic_order": "none"}, "notes_on_the_results": {"notes": ["By Löwdin's projections, Mo's d orbitals hold 5.35 electrons, and dxy + dx²−y² − (dxz + dyz)/2 − dz² is 0.00, with z along the axis of Vzz. These counts move charge from anions to cations, so they compare only between sites with like neighbours, and to about 0.03 electron. A positive imbalance makes Vzz more positive, but uneven p orbitals, which aren't counted, often outweigh it.", "At Si, a coarser mesh of k-points may change the gradient by up to a quarter, or by 0.04 × 10²¹ V/m² where it is small.", "Where the asymmetry is near 1, Vzz's sign and axis say little."]}, "run_times": {"this_property": ["r²SCAN single point with electric field gradients (6 atoms, 17×17×17 k-mesh): 6 s on 16 vCPUs (AMD EPYC).", "r²SCAN single point with electric field gradients (6 atoms, 13×13×13 k-mesh): 10 s on 4 vCPUs (AMD EPYC).", "r²SCAN single point (6 atoms, 10×10×10 k-mesh): 9 s on 4 vCPUs (AMD EPYC).", "Together these used 2.9 vCPU-minutes."]}}